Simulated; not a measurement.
{"formula": "YAlSe3", "space_group": "Pm", "property": "band gap", "method": {"name": "HSE06, without phonons or spin–orbit coupling, but for the values that name the coupling", "program": "dft", "known_error": "In our tests on 150 semiconductors to which it gave 1 to 4 eV, HSE06 missed the measured gap by 0.3 eV on average, and was up to about 1 eV too narrow in ionic ones."}, "notes": ["HSE06's band edges were sought on its k-mesh, at points where the ground state's bands lie at or near their edges, and where its own levels pointed to a narrower gap. So a place that symmetry doesn't fix is usually taken from those bands, and is only rough.", "In our tests on 16 gaps under 4 eV, HSE06 with the coupling was 0.2 eV narrower than measured on average, and it can be 1 eV narrower in an ionic crystal.", "Coordinates of k are in the reciprocal axes of the conventional cell."], "structure": {"cell": {"a": 7.236, "b": 3.883, "c": 9.793, "beta": 93.71}, "sites": [["Y", "1a", 0, 0, 0], ["Y", "1a", 0.3061, 0, 0.3614], ["Al", "1b", 0.0765, 0.5, 0.7204], ["Al", "1b", 0.7497, 0.5, 0.3478], ["Se", "1a", 0.2615, 0, 0.787], ["Se", "1a", 0.7037, 0, 0.2007], ["Se", "1b", 0.0466, 0.5, 0.4724], ["Se", "1b", 0.2189, 0.5, 0.1473], ["Se", "1b", 0.5251, 0.5, 0.506], ["Se", "1b", 0.8054, 0.5, 0.8431]], "relaxed_in": "r²SCAN+rVV10", "starting_structure": "a calculated one from the Alexandria database"}, "values": {"band_gap_eV": 2.39, "gap_type": "indirect, but nearly direct", "valence_top_at": "near k = (0.14, 0, 0.26)", "conduction_bottom_at": "Γ", "least_direct_gap_eV": 2.41, "least_direct_gap_at": "Γ", "band_gap_with_spin_orbit_eV": 2.31}, "ground_state": {"method": "r²SCAN+rVV10", "program": "dft", "energy_above_hull_meV_per_atom": 30, "band_gap_eV": 1.92, "magnetic_order": "none"}, "notes_on_the_results": {"notes": ["At their nearest, the two edges' k-points lie 0.21 Å⁻¹ apart.", "The gap with spin–orbit coupling is HSE06's, less the 0.08 eV that the coupling takes from the gap in r²SCAN on this structure."]}, "run_times": {"this_property": ["HSE06 single point with band energies (10 atoms, 36 k-points, bands at 5 k-points): 24 s on 16 vCPUs (AMD EPYC).", "r²SCAN single point, 2 runs (10 atoms): 12 s (36 k-points) and 23 s (140 k-points) on 4 vCPUs (AMD EPYC).", "r²SCAN single point with band energies (10 atoms, 36 k-points, bands at 101 k-points): 11 s on 16 vCPUs (AMD EPYC).", "r²SCAN single point with band energies, 2 runs (10 atoms, 36 k-points): 12 s (bands at 10 k-points) and 18 s (bands at 30 k-points) on 4 vCPUs (AMD EPYC).", "r²SCAN+SOC single point with band energies (10 atoms, 36 k-points, with a search for the band edges over many further k-points): 48 s on 16 vCPUs (AMD EPYC).", "Together these used 26 vCPU-minutes.", "Of these, the runs added for a study of the band edges with spin–orbit coupling (methods run: r²SCAN, r²SCAN+SOC) used 20 vCPU-minutes.", "A calculation may also rest on runs that weren't added for it."]}}